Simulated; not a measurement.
{"formula": "Tl2Pa3Se8", "space_group": "C2/m", "property": "effective masses", "method": {"name": "r²SCAN+rVV10 without spin–orbit coupling or phonons, as the bare bands' conductivity masses, averaged over each edge's carriers at 300 K", "program": "The DFT code and BoltzTraP2 26.3.1", "known_error": "Our tests don't cover masses that fail their checks, or that are from a gap under 0.1 eV."}, "notes": ["Values are capped at 50 mₑ. A heavier mass is only rough, and the interpolation's noise can make it far too light.", "In reality an actinide's 5f bands are much changed by spin–orbit coupling and by correlation, which are left out, so the figures for any edge that is made of them are only a rough guide.", "The remaining notes are on the crystal's structure and ground state.", "Few compounds of Pa have been made, so a missing competing phase is likelier than usual.", "A partly filled 5f shell has several states in r²SCAN, and a calculation can end in one that is up to 0.1 eV per atom above the lowest, with another gap and another ranking of the magnetic orders.", "r²SCAN puts the filled 5f levels of protactinium too high and the empty ones too low, so the real gap may be much wider than r²SCAN's.", "The ground state's two gaps alone don't show whether spin–orbit coupling has inverted the bands.", "r²SCAN+rVV10 can choose the wrong magnetic order, or give one to a crystal that really has none."], "caution": "Some of these results are doubtful; see the notes after them.", "structure": {"cell": {"a": 15.334, "b": 8.303, "c": 7.247, "beta": 108.57}, "sites": [["Tl", "4i", 0.2663, 0, 0.8371], ["Pa", "2a", 0, 0, 0], ["Pa", "4h", 0, 0.2574, 0.5], ["Se", "4i", 0.1047, 0, 0.3976], ["Se", "4i", 0.3855, 0, 0.5406], ["Se", "8j", 0.1031, 0.2315, 0.8935]], "relaxed_in": "r²SCAN+rVV10", "starting_structure": "a calculated one from the Alexandria database"}, "values": {"electron_mass_mₑ": null, "hole_mass_mₑ": null}, "ground_state": {"method": "r²SCAN+rVV10", "program": "dft", "energy_above_hull_meV_per_atom": 72, "magnetic_order": "ferromagnetic", "kind_of_order_is_decided_in_this_method": false}, "notes_on_the_results": {"notes": ["Carrier masses, by BoltzTraP2 on the DFT code's bands in r²SCAN+rVV10 without spin–orbit coupling, whose gap is 0.09 eV. They are averaged over the carriers in all of a band edge's valleys at 300 K, with one relaxation time. Below, k is in the reciprocal axes of the conventional cell. The figures in these notes are only a guide, and aren't given as values.", "Electrons, whose edge lies at the zone-boundary point k = (0.5, 0.5, 0): 0.56 mₑ along b, 32.3 at 9° from a and 140 at 9° from the normal to the ab plane, with a harmonic mean of 1.65. Their density-of-states mass, that of one band with both spins which would hold as many carriers as all their valleys do, is 4.21 mₑ. At the edge's own wavevector, the next band of its spin lies 0.18 eV higher. Among the states within 0.1 eV of the edge, that vertical distance falls to about 0.08 eV. The other spin's edge lies about 0.26 eV higher.", "Holes, whose edge lies at the zone-boundary point k = (0.5, 0.5, 0): 0.91 mₑ along b, 8.67 at 7° from c and 29.5 at 7° from the normal to the bc plane, with a harmonic mean of 2.40. Their density-of-states mass, that of one band with both spins which would hold as many carriers as all their valleys do, is 3.11 mₑ. At the edge's own wavevector, the next band of its spin lies 1.34 eV lower. Among the states within 0.1 eV of the edge, that vertical distance falls to about 1.09 eV. The other spin's edge lies about 1.14 eV lower.", "With a gap under 0.1 eV the masses are unsure, since a slight error in the levels could close it, or change a light mass greatly.", "The remaining notes are on the crystal's structure and ground state.", "The ground state's moments on protactinium are the spins alone, without the orbital moments that spin–orbit coupling brings. The real moments on protactinium, and their order, may be quite different, or they may vanish.", "The magnetic order is undecided, since the lowest states are too close to rank with confidence."]}, "run_times": {"this_property": ["r²SCAN+rVV10 single point with band energies, 7 runs (13 atoms, 240 k-points, spin-polarised): from 38 s (bands at 267 k-points) to 3.1 min (bands at 320 k-points) on 16 vCPUs, summing to 12 min.", "BoltzTraP2, band interpolation and Boltzmann transport (13 atoms, 15 bands, 810 irreducible k-points): 29 s on 4 vCPUs (Intel Xeon).", "Together these used 3.1 vCPU-hours."]}}